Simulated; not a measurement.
{"formula": "MgSb2Se4", "space_group": "C2/m", "property": "spin–orbit splittings at the band edges", "method": {"name": "r²SCAN with spin–orbit coupling", "program": "dft", "known_error": "In our tests on 11 semiconductors with no atom heavier than tellurium, r²SCAN's split-off energies were typically 5% under the measured ones (in Carrier and Wei, arXiv:cond-mat/0403409), while its gaps are usually too narrow, and its spin splittings have had only one test against measurement (Sakano et al., arXiv:1205.3005)."}, "notes": ["The bands, and so the gap, were made self-consistent with spin–orbit coupling, with no atom moved.", "The crystal has an inversion, which with time reversal keeps every level twofold, so no band's spins are split.", "Coordinates of k are in the reciprocal axes of the conventional cell.", "The remaining notes are on the crystal's structure and ground state.", "Without spin–orbit coupling, a narrow gap in r²SCAN+rVV10 of a compound of Sb, Te, Hg or Tl can be too wide as well as too narrow."], "values": {"r²SCAN_gap_without_the_coupling_eV": 0.73, "r²SCAN_gap_with_the_coupling_eV": 0.65, "valence_top_at": "near k = (0.08, 0, −0.42)", "conduction_bottom_at": "zone-boundary point k = (1, 0, 0)", "valence_spin_splitting_meV": 0, "valence_spin_splitting_coefficient_α_eV_Å": 0, "conduction_spin_splitting_meV": 0, "conduction_spin_splitting_coefficient_α_eV_Å": 0}, "structure": {"cell": {"a": 14.539, "b": 3.996, "c": 6.963, "beta": 116.18}, "sites": [["Mg", "2a", 0, 0, 0], ["Sb", "4i", 0.2712, 0, 0.2803], ["Se", "4i", 0.1158, 0, 0.4485], ["Se", "4i", 0.3811, 0, 0.0304]], "relaxed_in": "r²SCAN+rVV10", "starting_structure": "a calculated one from the Alexandria database"}, "ground_state": {"method": "r²SCAN+rVV10", "program": "dft", "energy_above_hull_meV_per_atom": 75, "magnetic_order": "none"}, "notes_on_the_results": {"notes": ["Without the coupling, neither edge is a threefold level that lies clear of the other bands, so no split-off energy is given.", "The remaining notes are on the crystal's structure and ground state.", "Another structure of this formula, one built by analogy with a form of CdSb₂Se₄, in space group C2/m too but with its atoms arranged differently, lies 65 meV per atom below the crystal."]}, "run_times": {"this_property": ["r²SCAN single point, 2 runs (7 atoms): 6 s (48 k-points) and 14 s (240 k-points) on 4 vCPUs.", "r²SCAN single point with band energies (7 atoms, 135 k-points, bands at 205 k-points): 11 s on 16 vCPUs (AMD EPYC).", "r²SCAN single point with band energies, 2 runs (7 atoms, 135 k-points): 12 s (bands at 46 k-points) and 13 s (bands at 45 k-points) on 4 vCPUs (AMD EPYC).", "r²SCAN+SOC single point with band energies (7 atoms, 80 k-points, with a search for the band edges over many further k-points): 10 s on 16 vCPUs (AMD EPYC).", "Together these used 8.6 vCPU-minutes."]}}